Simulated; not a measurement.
{"formula": "LiSr4Si4N8F", "space_group": "P4nc", "property": "surface energy and band edges", "of": {"face": "(1 0 1)", "terminations": ["Sr, with N at 0.08 Å and SrSi at 1.00 Å beneath it as cut", "SrF, with N at 0.14 Å beneath it as cut"]}, "method": {"name": "r²SCAN on a slab", "program": "dft"}, "notes": ["The cut breaks 15.9 Sr–N (2.59 to 3.01 Å), 4.0 Si–N (1.71 to 1.72 Å) and 4.0 Sr–F (2.55 Å) bonds per nm², for the two new faces together.", "The slab's two sides differ, so its energy and stress are their means, and any pair of numbers is in the order of the terminations.", "The slab is bare and stoichiometric. A learned potential (PET-OMat) chose its cut.", "The remaining notes are on the crystal's structure and ground state.", "The gap in r²SCAN is typically 20 to 30% too narrow, by our tests."], "caution": "Some of these results are doubtful; see the notes after them.", "values": {"mean_surface_energy_J_per_m2": null, "ionisation_energy_eV": null, "electron_affinity_eV": null}, "structure": {"cell": {"a": 9.319, "c": 5.5}, "sites": [["Li", "2a", 0, 0, -0.0009], ["Sr", "8c", 0.0561, 0.2667, 0.4102], ["Si", "8c", 0.1196, 0.7702, 0.9077], ["N", "8c", 0.0644, 0.2085, 0.9142], ["N", "8c", 0.1729, 0.675, 0.6568], ["F", "2a", 0, 0, 0.371]], "relaxed_in": "r²SCAN", "starting_structure": "a calculated one from the Materials Cloud three-dimensional crystals database, as copied in the data set Massive Atomic Diversity", "slab": {"atoms": 180, "thickness_A": 23.7, "surface_cell": {"a": 9.32, "b": 10.82, "gamma": 90.0}}}, "ground_state": {"method": "r²SCAN", "program": "dft", "energy_above_hull_meV_per_atom": 0, "magnetic_order": "none"}, "notes_on_the_results": {"notes": ["As cut, the slab has an electric field inside, from a polar cut or from charge that passes between its sides, and it wasn't relaxed. Another termination of this face needn't have one. Such a field tilts a slab's levels, and makes its energy depend on its thickness. So its figures are unreliable, and none is given as a value."], "on_the_method": {"known_error": "None applies, since it gives no value."}}, "run_times": {"this_property": ["The learned potential PET-OMat, first guess at the structure, which DFT may not use (36 atoms): 11 s on 4 vCPUs (AMD EPYC).", "The learned potential PET-OMat, screening and relaxations of candidate slabs, 4 runs: from 1.8 min (at most 128 atoms, 1 face) to 12 min (at most 200 atoms, 6 faces) on 16 vCPUs, summing to 24 min.", "r²SCAN single point, 20 runs: from 21 s (72 atoms, 8 k-points, cell with vacuum) to 10 min (180 atoms, 30 k-points, cell with vacuum) on 16 vCPUs (AMD EPYC), summing to 46 min.", "r²SCAN single point, 5 runs: from 22 s (72 atoms, 3 k-points, cell with vacuum) to 45 s (36 atoms, 36 k-points) on 4 vCPUs, summing to 2.4 min.", "r²SCAN relaxation in a fixed cell, 8 runs (cell with vacuum): from 30 s (72 atoms, 6 k-points, 7 steps) to 2.8 min (180 atoms, 4 k-points, 8 steps) on 16 vCPUs (AMD EPYC), summing to 9.2 min.", "r²SCAN single point with band energies, 4 runs (cell with vacuum): from 1.7 min (108 atoms, 8 k-points, bands at 18 k-points) to 7.3 min (180 atoms, 6 k-points, bands at 14 k-points) on 16 vCPUs (AMD EPYC), summing to 13 min.", "r²SCAN single point with band energies, 2 runs (36 atoms, bands at 1 k-point): 19 s (16 k-points) and 28 s (36 k-points) on 4 vCPUs (Intel Xeon).", "HSE06 single point, 5 runs: from 40 s (36 atoms, 36 k-points) to 3.0 min (108 atoms, 4 k-points, cell with vacuum) on 16 vCPUs (AMD EPYC), summing to 7.6 min.", "Together these used 27 vCPU-hours.", "These runs were for 7 cuts of its faces together."]}}